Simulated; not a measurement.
{"formula": "Mn3In2Br8", "space_group": "C2/m", "property": "magnetic ground state among collinear orders", "method": {"name": "r²SCAN+U+rVV10 (U = 1.7 eV on Mn)", "program": "dft", "known_error": "On oxides and halides with a U in our tests, it told rightly whether a magnet has a net moment or is an antiferromagnet in 158 of 184, missed measured ordered moments by 0.3 μB on average, and gave an order to 10 of 11 that really have none. Its competing phases and elements may have used any of our builds. Put on one zero, their energies agreed within 0.13 meV per atom in nine of ten, but about one magnetic run in fifty ended in another state."}, "notes": ["The moments are spins alone, and a site's is that within a sphere whose radius is about 0.4 of its atom's shortest bond.", "A label such as Mn1 counts that element's sites, in the structure's order.", "In our tests on five chlorides and bromides, the gap in r²SCAN with a U was up to 1.5 eV too narrow."], "caution": "Some of these results are doubtful; see the notes after them.", "structure": {"cell": {"a": 15.837, "b": 7.842, "c": 6.859, "beta": 106.95}, "sites": [["Mn", "2a", 0, 0, 0], ["Mn", "4h", 0, 0.2591, 0.5], ["In", "4i", 0.2641, 0, 0.8361], ["Br", "4i", 0.0996, 0, 0.3981], ["Br", "4i", 0.3918, 0, 0.5569], ["Br", "8j", 0.0967, 0.24, 0.8924]], "relaxed_in": "r²SCAN+U+rVV10 (U = 1.7 eV on Mn)", "starting_structure": "a calculated one from the Alexandria database"}, "values": {"magnetic_order": "antiferromagnetic", "kind_of_order_is_decided_in_this_method": true, "net_moment_μB_per_formula_unit": 0.0, "site_moments_μB": {"Mn1": [4.54, -4.54], "Mn2": [4.54, -4.54], "Br1": [0.05, -0.05], "Br3": [0.04, -0.04]}, "list_of_orders": [{"order": "the ground state's order (spins opposed in all of the Mn2–Mn2 pairs at 3.79 Å, none of the Mn1–Mn2 pairs at 3.99 Å, none of the Mn2–Mn2 pairs at 4.06 Å and half of the Mn1–Mn2 pairs at 7.89 Å)", "energy_meV_per_magnetic_atom": -1.1}, {"order": "spins opposed in none of the Mn2–Mn2 pairs at 3.79 Å, none of the Mn1–Mn2 pairs at 3.99 Å, none of the Mn2–Mn2 pairs at 4.06 Å and all of the Mn1–Mn2 pairs at 7.89 Å", "energy_meV_per_magnetic_atom": -0.9}, {"order": "parallel spins", "energy_meV_per_magnetic_atom": 0}]}, "ground_state": {"method": "r²SCAN+U+rVV10", "program": "dft", "energy_above_hull_meV_per_atom": 48}, "notes_on_the_results": {"notes": ["By their coarse meshes of k-points, the list's energies can be several meV off.", "Spins are opposed in all of the Mn2–Mn2 pairs at 3.78 Å and in none of the Mn1–Mn2 pairs at 3.99 Å. The spins form (110) layers 1.8 to 3.4 Å apart, three up and three down.", "This is the lowest state found from 12 collinear starts. The list's distances and energies, per Mn, are from rougher runs with fewer k-points, on the structure relaxed from parallel spins. With the two compared states relaxed and with the full k-points, this state lies 1.2 meV per Mn below parallel spins. The list leaves out further states, from +0.3 up."]}}